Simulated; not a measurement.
{"formula": "Mg4Te3S", "space_group": "Pmn2_1", "property": "point defect", "of": {"defect": "S vacancy"}, "method": {"name": "r²SCAN+rVV10 supercell at one k-point, searched from several starting structures in PBEsol, corrected for its size, and set against HSE06's band edges", "program": "VASP 6.6.1, with our DFT code for the band edges and the permittivity, and pydefect 0.10.1 for the correction", "known_error": "Seven anion vacancies' levels were 0.6 eV from measured ones on average; formation energies were 0.5 eV off for Schottky and Frenkel pairs, nearly all in halides, and a like calculation of neutral oxygen vacancies was 0.8 eV off."}, "notes": ["Charges from +2 to −2 were calculated, in a supercell of 48 atoms whose images lie 10.5 Å apart. There, at one mean-value k-point, away from Γ, VASP relaxed 14 defect structures with PBEsol, and then, with r²SCAN+rVV10, the best at each charge that the defect held. A relaxation stops, often at its first step in the second functional, once it is predicted to gain under 4 meV more in the first or 8 meV in the second, and that gain is counted. One that runs out of steps may have up to 50 meV left. The size correction (after Kumagai and Oba) uses a static permittivity of 7.1 to 7.6 by axis.", "The remaining notes are on the crystal's structure and ground state.", "The gap in r²SCAN+rVV10 is typically 20 to 30% too narrow, by our tests.", "With spin–orbit coupling a gap in r²SCAN+rVV10 is usually too narrow, so it needn't be nearer the real one than the gap without."], "caution": "Some of these results are doubtful; see the notes after them.", "structure": {"cell": {"a": 8.837, "b": 7.648, "c": 7.172}, "sites": [["Mg", "2a", 0, 0.1335, 0], ["Mg", "2a", 0, 0.8259, 0.4546], ["Mg", "4b", 0.2308, 0.6783, 0.0009], ["Te", "2a", 0, 0.1581, 0.6114], ["Te", "4b", 0.2481, 0.3301, 0.1127], ["S", "2a", 0, 0.8285, 0.1112]], "relaxed_in": "r²SCAN+rVV10", "starting_structure": "a calculated one from the Alexandria database"}, "values": {"host_band_gap_eV": 3.34, "stable_charges": [2, 0, -1], "further_charges_may_be_stable": true, "transition_levels": [{"charges": "+2/0", "above_valence_band_eV": 1.28, "below_conduction_band_eV": 2.06}, {"charges": "0/-1", "above_valence_band_eV": 3.05, "below_conduction_band_eV": 0.28}], "formation_energy_with_fermi_level_at_valence_band_top_eV": {"+2": -1.35, "+1": 0.04, "0": 1.21, "-1": 4.27, "-2": 8.1}, "formation_energy_with_fermi_level_in_mid_gap_eV": 1.21, "growth_for_these_energies": {"favours_the_defect": "most", "chemical_potentials_from_elements_at_0_K_eV": {"S": -3.4}, "in_equilibrium_with": ["the phases into which the crystal would decompose, in its place", "elemental Mg", "solid MgS from the Materials Project"]}, "opposite_growth": {"chemical_potentials_from_elements_at_0_K_eV": {"S": -1.43}, "in_equilibrium_with": ["the phases into which the crystal would decompose, in its place", "solid MgS from the Materials Project", "solid MgTe from the Materials Project", "solid MgTe₂ from the Materials Project"], "adds_to_formation_energy_eV": 1.97}, "unpaired_electrons": {"+2": 0, "0": 0, "-1": 1}, "capture_of_a_carrier": {"charge_before": 2, "captures": "electron", "zero_phonon_line_eV": 1.95, "relaxation_energy_eV": 1.14, "mean_phonon_energy_meV": 13, "huang_rhys_factor": 87.4, "classical_barrier_to_nonradiative_capture_eV": 0.14, "emission_peak_if_radiative_eV": 0.81, "emission_width_at_300_K_eV": 0.58}}, "ground_state": {"method": "r²SCAN+rVV10", "program": "our DFT code", "energy_above_hull_meV_per_atom": 28, "magnetic_order": "none"}, "notes_on_the_results": {"notes": ["Aligned by the mean electrostatic potential, HSE06's valence-band top lies 0.30 eV below r²SCAN+rVV10's, and its conduction-band bottom 0.01 eV below r²SCAN+rVV10's, whose gap is 3.05 eV with the supercell's settings. These values leave out spin–orbit coupling, which narrows the ground state's gap by 0.18 eV. Unless it is said below, a deep level stays put while those edges move, so its depth changes by that edge's shift.", "The level (+2/0) takes more than one electron at once (negative U), and there the charge +1 lies 0.11 eV higher.", "At a charge of +2, one Mg atom nearby moves 1.0 Å away from the site, and then has 3 Te at 2.66 Å, while 3 other Mg atoms move 0.8 Å away from the site. At a charge of 0, its 4 nearest Mg (at first 2.47 Å away) move about 0.25 Å inwards. At a charge of −1, with one unpaired electron and 58% of the atoms' spin on four Mg and one Te, its 4 nearest Mg (at first 2.47 Å away) move by 0.2 to 0.4 Å inwards.", "At a charge of −2 it or the atoms near it can rearrange, but the best such structure that was found misses being stable by 0.50 eV where it comes nearest: its 4 nearest Mg (at first 2.47 Å away) move by 0.2 to 0.6 Å inwards.", "These energies put the crystal 28 meV per atom above its competing phases of other formulas, which is within the functional's error, so it is taken as level with them, which narrows the chemical potentials' range or fixes them.", "At a charge of +2 the defect can capture an electron from the conduction-band bottom, which frees 1.95 eV. The atoms then move, by 7.9 amu^½ Å in mass-weighted distance, and give 1.14 eV to phonons, so the emission peaks at 0.81 eV. Of that relaxation, 0.08 eV is the correction for the cell's size, mostly for the ions' polarisation beyond it. The motion and its forces are only those within the cell. By the forces that set off that motion, the phonons' mean energy is 13 meV, and so the Huang–Rhys factor is 87. That makes the band 0.29 eV wide at half its height in the cold, and 0.58 eV at 300 K. The two states' parabolas cross 0.14 eV up, which is the classical barrier to capture without light. Any error in HSE06's gap passes into these energies. This capture is at the level (+2/+1), 1.39 eV above the valence-band top and 1.95 eV below the conduction-band bottom. That isn't among the levels above, since the state at a charge of +1 misses being stable by 0.11 eV where it comes nearest. In that state, with one unpaired electron, its 4 nearest Mg (at first 2.47 Å away) move about 0.2 Å outwards. Stiff modes rule the phonons' mean energy, so the Huang–Rhys factor is a lower bound. In our tests in GaN, this method's emission peaks were 0.15 to 0.9 eV too low.", "With the Fermi level at the valence-band top, Te on S's site and a distant vacancy of Te together cost 0.6 eV less, so there this vacancy may turn into such a pair.", "With the Fermi level less than 0.67 eV above the valence-band top its energy is below zero, so it would form until it had pushed the Fermi level back.", "Only the nearest neighbours are listed, so longer bonds may be left out. HSE06 often makes so wide a gap too narrow, by a few tenths of an eV or, in the widest, by over 2 eV, so levels may lie further from one edge or both than is given, and one just inside the true gap may be missed. The edges' error also passes into the formation energies of charged states, and of those with a shallow or localised carrier.", "The remaining notes are on the crystal's structure and ground state.", "Learned potentials relaxed some other structures of this formula and put them higher, and DFT didn't calculate them, so one may still be lower."]}, "run_times": {"this_property": ["Our DFT code, r²SCAN single point, 2 runs (16 atoms): 15 s (24 k-points) and 38 s (96 k-points) on 4 vCPUs (AMD EPYC).", "Our DFT code, r²SCAN single point with band energies (16 atoms, 24 k-points, bands at 57 k-points): 16 s on 16 vCPUs (AMD EPYC).", "Our DFT code, r²SCAN single point with band energies, 2 runs (16 atoms): 25 s (24 k-points, bands at 11 k-points) and 28 s (54 k-points, bands at 4 k-points) on 4 vCPUs (AMD EPYC).", "Our DFT code, HSE06 single point with band energies (16 atoms, 3×3×3 k-mesh, bands at 3 k-points): 2.4 min on 16 vCPUs (AMD EPYC).", "Our DFT code, r²SCAN DFPT Γ-point phonons, permittivity and Born charges with their ground state (16 atoms, 24 k-points, further k-points of its own for the field's response): 1.7 min on 16 vCPUs (AMD EPYC).", "pydefect, finite-size charge corrections, 16 runs: 2 to 3 s each on 4 vCPUs, summing to 34 s.", "Its runs, timed or not, include those on the perfect crystal, and any on an element, but not those behind its hull of competing phases."]}}